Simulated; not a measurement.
{"formula": "NbRh3Zn2", "space_group": "P4/mmm", "property": "electric field gradients and quadrupole couplings", "method": {"name": "r²SCAN", "program": "dft", "known_error": "In our tests on 74 crystals, 83 quadrupole couplings of various elements lay typically 10% from the measured ones, and within 25% four times in five, though small ones can be far off."}, "notes": ["The gradients are for atoms at rest. Vzz is the tensor's principal value of largest size. A coupling is the size of eQVzz/h, for the isotope's tabulated quadrupole moment Q (Stone, IAEA, INDC(NDS)-0833, 2021). A site's number counts its element's sites in the structure's order."], "caution": "Some of these results are doubtful; see the notes after them.", "values": {"sites": {"Nb": {"Vzz_1e21_V_per_m2": 4.61, "asymmetry": 0.0, "Vzz_axis": "along c", "isotope": "93Nb", "quadrupole_coupling_size_MHz": 35.7, "highest_NQR_line_MHz": 5.95}, "Rh1": {"Vzz_1e21_V_per_m2": -2.5, "asymmetry": 0.0}, "Rh2": {"Vzz_1e21_V_per_m2": -7.34, "asymmetry": 0.0}, "Zn": {"Vzz_1e21_V_per_m2": -0.45, "asymmetry": 0.0, "isotope": "67Zn", "quadrupole_coupling_size_MHz": 1.33, "highest_NQR_line_MHz": 0.399}}}, "structure": {"cell": {"a": 3.136, "c": 8.741}, "sites": [["Nb", "1a", 0, 0, 0], ["Rh", "1d", 0.5, 0.5, 0.5], ["Rh", "2h", 0.5, 0.5, 0.1692], ["Zn", "2g", 0, 0, 0.3441]], "relaxed_in": "r²SCAN", "starting_structure": "a calculated one from the Alexandria database"}, "ground_state": {"method": "r²SCAN", "program": "dft", "energy_above_hull_meV_per_atom": 89, "magnetic_order": "none"}, "notes_on_the_results": {"notes": ["By Löwdin's projections, Nb's d orbitals hold 4.13 electrons, and dxy + dx²−y² − (dxz + dyz)/2 − dz² is +0.10, with z along the axis of Vzz. These counts move charge from anions to cations, so they compare only between sites with like neighbours, and to about 0.03 electron. A positive imbalance makes Vzz more positive, but uneven p orbitals, which aren't counted, often outweigh it.", "At Rh1, Rh2 and Zn, a coarser mesh of k-points may change the gradient by up to a quarter, or by 0.04 × 10²¹ V/m² where it is small."]}, "run_times": {"this_property": ["r²SCAN single point with electric field gradients (6 atoms, 4,732 k-points): 15 s on 16 vCPUs (Intel Xeon).", "r²SCAN single point with electric field gradients (6 atoms, 2,000 k-points): 34 s on 4 vCPUs (Intel Xeon).", "r²SCAN single point (6 atoms, 968 k-points): 25 s on 4 vCPUs (Intel Xeon).", "Together these used 7.9 vCPU-minutes."]}}